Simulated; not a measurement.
{"formula": "CeZn", "space_group": "Pm-3m", "property": "magnetic moments under pressure", "method": {"name": "r²SCAN, from cells of slightly less and more volume with the shape and atoms relaxed, at 0 K", "program": "dft", "known_error": "In our tests of r²SCAN on three strongly magnetic metals, the net moment's fall with pressure was within 12% of the measured one in two of them, but three times too small in YFe₂, and in 29 crystals whose d ln m/d ln V was 1 or more, another meta-GGA found no magnetic order in half, and typically differed by a factor of two in the rest."}, "notes": ["The remaining notes are on the crystal's structure and ground state.", "A real form can lie above another if it is made at high pressure or temperature. DFT can also misrank two forms, as r²SCAN puts rutile above anatase, and hcp Co above bcc.", "r²SCAN leaves the 4f electron of trivalent Ce at the Fermi level, which can make an insulator a metal. A partly filled 4f shell has several states in r²SCAN, and a calculation can end in one that is up to 0.1 eV per atom above the lowest.", "r²SCAN can give a metal moments that are too large, or that the real one lacks, and can choose the wrong order."], "caution": "Some of these results are doubtful; see the notes after them.", "structure": {"cell": {"a": 3.679}, "sites": [["Ce", "1a", 0, 0, 0], ["Zn", "1b", 0.5, 0.5, 0.5]], "relaxed_in": "r²SCAN", "starting_structure": "a measured one from the Crystallography Open Database"}, "values": {"log_moment_slope_with_log_volume": 0.74, "hydrostatic_bulk_modulus_GPa": 44.5}, "ground_state": {"method": "r²SCAN", "program": "dft", "energy_above_hull_meV_per_atom": 25, "magnetic_order": "antiferromagnetic"}, "notes_on_the_results": {"notes": ["With 2% less and more volume (steps of 0.02 in ln V), and the shape and atoms relaxed, in the same magnetic order, the pressure changes by +0.92 and −0.86 GPa, which is a bulk modulus of 44.5 GPa.", "The integral of the spin density's size, which is 0.66 μB per atom, changes by −1.54% when squeezed and by +1.40% when stretched, so d ln m/d ln V is 0.74.", "Its elastic constants didn't settle whether the structure is mechanically stable, and these results are for it with its symmetry kept.", "The remaining notes are on the crystal's structure and ground state.", "The crystal lies 25 meV per atom above another structure of this formula, one built by analogy in space group Pmma.", "In its magnetic order, a distortion strains the crystal by up to 2.8%, which is averaged out in the structure that is given."]}, "run_times": {"this_property": ["r²SCAN relaxation in a fixed cell, 5 runs (4 atoms, 2,028 k-points, spin-polarised, 1 step): 29 to 59 s each on 16 vCPUs, summing to 3.0 min."]}}